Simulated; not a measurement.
{"formula": "Nb7P4", "space_group": "C2/m", "property": "phonon-limited electrical resistivity", "method": {"name": "Harmonic phonons and their coupling to the electrons by linear response in PBEsol, without spin–orbit coupling, and then the Boltzmann equation, whose result our own script scales to the converged plasma energy", "program": "dft", "known_error": "In our tests on 16 compounds, which were without spin–orbit coupling, it gave 0.45 to 1.6 times the measured resistivities, and typically 0.75 times."}, "notes": ["The mesh of phonons stands for a supercell 11 Å wide. The electrons' smearing of 0.4 eV, with which the phonons were calculated, can hide a weak charge-density wave. For the sums over the Fermi surface, the phonons and their coupling were interpolated onto a much denser mesh.", "The resistivity that is given without an axis is the inverse of the conductivity's mean over directions, the mean free path is a mean too, and the plasma energy a root mean square.", "In our tests on 19 superconductors, which were without spin–orbit coupling, λ in PBEsol missed the value inferred from experiment by a factor of 1.4 on average.", "It's in PBEsol since the DFT code's linear response in r²SCAN, as we've set it up, could have outlasted the time that we give a run."], "caution": "Some of these results are doubtful; see the notes after them.", "values": {"resistivity_300K_microohm_cm": 93, "principal_resistivity_300K_microohm_cm": [72, 100, 120], "directions_of_principal_resistivity": ["at 26° to a", "at 12° to c", "along b"], "resistivity_rise_300K_percent_per_K": 0.38, "resistivity_77K_microohm_cm": 12, "resistivity_of_8nm_wire_along_best_of_three_axes_300K_microohm_cm": 97, "current_weighted_mean_free_path_300K_nm": 2.5, "drude_lifetime_300K_fs": 8.0, "electronic_thermal_conductivity_by_wiedemann_franz_300K_W_per_m_K": 7.8, "plasma_energy_eV": 2.6, "principal_plasma_energy_eV": [2.3, 2.4, 2.9], "directions_of_principal_plasma_energy": ["along b", "at 10° to c", "at 25° to a"], "root_mean_square_fermi_speed_1e6_m_per_s": 0.27, "states_of_both_spins_at_fermi_level_per_eV_per_atom": 0.53, "electron_phonon_coupling_lambda": 0.54, "transport_electron_phonon_coupling": 0.54, "phonon_energy_below_which_half_of_the_transport_coupling_lies_meV": 21, "phonon_energy_below_which_half_of_the_resistivity_at_77K_lies_meV": 18}, "structure": {"cell": {"a": 14.994, "b": 3.451, "c": 13.877, "beta": 104.83}, "sites": [["Nb", "2a", 0, 0, 0], ["Nb", "2d", 0, 0.5, 0.5], ["Nb", "4i", 0.0035, 0, 0.6652], ["Nb", "4i", 0.175, 0, 0.5408], ["Nb", "4i", 0.1951, 0, 0.3119], ["Nb", "4i", 0.2096, 0, 0.8], ["Nb", "4i", 0.3375, 0, 0.0276], ["Nb", "4i", 0.4314, 0, 0.8276], ["P", "4i", 0.0641, 0, 0.8494], ["P", "4i", 0.1741, 0, 0.1123], ["P", "4i", 0.3694, 0, 0.3358], ["P", "4i", 0.3737, 0, 0.602]], "relaxed_in": "r²SCAN", "starting_structure": "a measured one from the Crystallography Open Database"}, "ground_state": {"method": "r²SCAN", "program": "dft", "energy_above_hull_meV_per_atom": 0, "magnetic_order": "none"}, "notes_on_the_results": {"notes": ["The values aren't for the structure given, but for the one to which it relaxes again in PBEsol, where its volume is 2.3% smaller.", "In μΩ cm, the resistivity is 1207 times the transport coupling, λ_tr, over the square of the plasma energy in eV, times 0.93 for how fully 300 K excites the phonons, and times 1.00 for the rest: the current favours the states that scatter least, and the bands change within kT of the Fermi level. The rise with temperature and the value at 77 K are by Ziman's formula, which at 77 K lay 10 to 80% above the full Boltzmann equation in our tests.", "The mean free path is so short that a real crystal's resistivity would begin to saturate, below the value given. The wire is a square one along a, the best of three directions at right angles, whose walls scatter every electron diffusely. Wires in other directions may differ: in our two tests on cubic metals, they gave up to 7% more in NiAl, and about twice as much in ReO₃.", "The mean free path isn't scaled to the converged plasma energy, and its convergence with the mesh for the Fermi surface wasn't checked. With an eighth of the points on the mesh for the Fermi surface, the resistivity comes out within 1%, and the wire's differs by under 1%. The full mesh's density of states is within 3% of the converged one. The phonons' own mesh wasn't refined. The phonons were calculated directly at none of the wavevectors that would double the primitive cell, so an instability there could be missed."]}, "run_times": {"this_property": ["PBEsol single point (22 atoms, 40 k-points): 13 s on 4 vCPUs (Intel Xeon).", "PBEsol single point (22 atoms, 324 k-points): 15 s on 16 vCPUs (AMD EPYC).", "PBEsol relaxation (22 atoms, 144 k-points, 5 steps): 13 s on 16 vCPUs (AMD EPYC).", "PBEsol DFPT electron–phonon coupling with its ground state, Boltzmann resistivity and Eliashberg equations (22 atoms, 135 k-points, 5-point q-mesh, 2,560-point fine k- and q-mesh): 3.6 h on 60 vCPUs (Intel Xeon).", "Together these used 215 vCPU-hours."]}}